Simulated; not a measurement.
{"formula": "CaCu2SiS4", "space_group": "I-42m", "property": "phonon spectrum", "method": {"name": "harmonic phonons by finite displacements in r²SCAN", "program": "Our DFT code for the forces and phonopy 4.13 for the interpolation, with our own scripts for the force constants and sums", "known_error": "In our tests of r²SCAN, 11 of 136 crystals with a measured structure had an imaginary mode, and in 7 crystals whose lowest mode was at 20i to 73i cm⁻¹, VASP's lay within 9 cm⁻¹ of it."}, "notes": ["The force constants are from frozen waves at 4 distinct wavevectors, on a superlattice that is at least 11 Å across.", "The LO–TO splitting is from Born charges and ε∞ found by perturbation theory in our DFT code with r²SCAN.", "The optical frequencies at Γ are without the shift of the longitudinal modes.", "The zone's boundary is listed only where a wave doubles the cell.", "The dispersion's lines are in the reciprocal axes of the conventional cell, and run from Γ up to the wave that doubles the primitive cell. A point with * is interpolated, which is least sure for the lowest branches, and can make a real mode imaginary. At ζ = 0 the longitudinal modes have their shift for that direction. A mode with * that lies below the lowest calculated one may be the interpolation's own error.", "A negative frequency is an imaginary one.", "Wavevectors q are in the reciprocal axes of the conventional cell.", "The remaining notes are on the crystal's structure and ground state.", "r²SCAN puts Cu's and Ag's filled d levels too high, so such a compound's gap is typically 0.6 to 1.1 eV too narrow, and can close."], "caution": "Some of these results are doubtful; see the notes after them.", "values": {"has_imaginary_modes": true, "most_imaginary_frequency_cm-1": -52, "most_imaginary_at": "q = (1/2, 0, 1/2)", "highest_frequency_cm-1": 552, "optical_frequencies_at_gamma_cm-1": [67, 67, 74, 89, 109, 109, 146, 196, 196, 240, 246, 246, 263, 271, 285, 285, 304, 407, 514, 515, 515], "highest_longitudinal_frequency_at_gamma_cm-1": 550, "frequencies_at_zone_boundary_cm-1": {"q = (1/2, 0, 1/2)": [-52, 48, 76, 76, 82, 96, 96, 131, 144, 157, 192, 198, 206, 224, 247, 263, 279, 285, 286, 312, 410, 519, 524, 539], "q = (1/2, 1/2, 0)": [26, 53, 56, 71, 72, 82, 89, 95, 126, 158, 178, 214, 238, 249, 253, 255, 270, 280, 291, 301, 409, 522, 528, 534], "q = (0, 0, 1)": [29, 44, 44, 71, 71, 73, 98, 107, 107, 182, 206, 206, 217, 238, 263, 263, 274, 274, 295, 302, 406, 523, 523, 552]}, "dispersion_cm-1": {"(ζ, 0, 0)": {"ζ = 0": [0, 0, 0, 67, 68, 74, 89, 109, 109, 146, 196, 201, 240, 246, 263, 268, 271, 285, 290, 304, 407, 514, 515, 542], "ζ = 1/4*": [-40, 40, 56, 67, 75, 92, 98, 112, 120, 155, 185, 199, 219, 234, 257, 274, 276, 283, 291, 308, 408, 515, 520, 540], "ζ = 1/2*": [-61, 67, 73, 77, 82, 90, 98, 133, 144, 171, 176, 196, 203, 221, 245, 272, 280, 280, 289, 310, 411, 520, 529, 534], "ζ = 3/4*": [-51, 70, 73, 75, 76, 77, 93, 117, 119, 179, 192, 205, 223, 231, 249, 260, 276, 278, 292, 307, 409, 522, 526, 543], "ζ = 1": [29, 44, 44, 71, 71, 73, 98, 107, 107, 182, 206, 206, 217, 238, 263, 263, 274, 274, 295, 302, 406, 523, 523, 552]}, "(ζ, ζ, 0)": {"ζ = 0": [0, 0, 0, 67, 68, 74, 89, 109, 109, 146, 196, 201, 240, 246, 263, 268, 271, 285, 290, 304, 407, 514, 515, 542], "ζ = 1/8*": [27, 32, 35, 62, 68, 75, 103, 105, 117, 151, 190, 199, 227, 244, 260, 263, 273, 287, 288, 311, 408, 515, 517, 540], "ζ = 1/4*": [24, 47, 57, 70, 76, 89, 95, 100, 139, 165, 177, 187, 221, 243, 254, 257, 273, 284, 294, 314, 409, 519, 522, 536], "ζ = 3/8*": [18, 58, 66, 69, 76, 84, 92, 100, 126, 163, 172, 207, 236, 240, 252, 252, 272, 280, 299, 305, 409, 522, 526, 533], "ζ = 1/2": [26, 53, 56, 71, 72, 82, 89, 95, 126, 158, 178, 214, 238, 249, 253, 255, 270, 280, 291, 301, 409, 522, 528, 534]}, "(0, 0, ζ)": {"ζ = 0": [0, 0, 0, 67, 67, 74, 99, 109, 109, 163, 196, 196, 240, 246, 246, 263, 271, 285, 285, 318, 407, 515, 515, 550], "ζ = 1/4*": [24, 24, 36, 66, 66, 74, 94, 108, 108, 163, 198, 198, 241, 247, 247, 251, 280, 284, 284, 316, 406, 516, 516, 550], "ζ = 1/2*": [40, 40, 57, 64, 64, 73, 85, 108, 108, 167, 202, 202, 235, 243, 251, 251, 283, 283, 289, 310, 406, 519, 519, 551], "ζ = 3/4*": [43, 44, 44, 68, 68, 73, 93, 107, 107, 176, 205, 205, 222, 240, 257, 257, 278, 278, 294, 304, 406, 521, 521, 551], "ζ = 1": [29, 44, 44, 71, 71, 73, 98, 107, 107, 182, 206, 206, 217, 238, 263, 263, 274, 274, 295, 302, 406, 523, 523, 552]}}, "density_of_states": {"bin_width_cm-1": 40, "percent_of_modes": [1, 16, 13, 5, 9, 10, 14, 12, 0, 0, 4, 0, 2, 11], "percent_imaginary": 3.5}, "mean_frequency_cm-1": null, "zero_point_energy_meV_per_atom": null, "vibrational_entropy_J_per_K_mol_atoms": null, "isochoric_heat_capacity_J_per_K_mol_atoms": null}, "structure": {"cell": {"a": 5.876, "c": 9.074}, "sites": [["Ca", "2a", 0, 0, 0], ["Cu", "4d", 0, 0.5, 0.25], ["Si", "2b", 0, 0, 0.5], ["S", "8i", 0.2064, 0.2064, 0.3614]], "relaxed_in": "r²SCAN", "starting_structure": "a calculated one from the Alexandria database"}, "ground_state": {"method": "r²SCAN", "program": "our DFT code", "energy_above_hull_meV_per_atom": 42, "magnetic_order": "none"}, "notes_on_the_results": {"notes": ["There are imaginary modes at 1 of the 4 wavevectors that were calculated. The lowest calculated mode is 52i cm⁻¹ at q = (1/2, 0, 1/2). It has 62% of its kinetic energy on Ca and 31% on S. Ca moves furthest. So the crystal would distort at 0 K, unless zero-point motion prevents it. Heat can make such a structure stable, which harmonic phonons can't show.", "The sums over the modes don't count as values, since they need every mode to be real. With every imaginary mode, which is 3.5% of all, taken as a real one of the same size, the sums over the zone give a mean frequency of 225 cm⁻¹, a zero-point energy of 41.8 meV per atom, and at 298 K an entropy of 30.8 and a heat capacity of 22.0 J/(K·mol of atoms). The lowest gap in the spectrum runs from 318 to 406 cm⁻¹."]}, "run_times": {"this_property": ["Our DFT code, r²SCAN single point, 11 runs (8 atoms, 6×6×6 k-mesh): 19 to 45 s each on 4 vCPUs (Intel Xeon), summing to 6.6 min.", "Our DFT code, r²SCAN single point, 24 runs (16 atoms, 108 k-points): 12 to 28 s each on 16 vCPUs (Intel Xeon), summing to 8.0 min.", "Our DFT code, r²SCAN DFPT permittivity and Born charges with their ground state (8 atoms, 5×5×5 k-mesh, further k-points of its own for the field's response): 12 s on 16 vCPUs (Intel Xeon).", "phonopy, phonon spectrum and thermal properties from given force constants (8 atoms): 3 s on 4 vCPUs (Intel Xeon).", "phonopy, phonon density of states from given force constants (8 atoms): 2 s on 4 vCPUs (AMD EPYC).", "phonopy, phonon dispersion from given force constants (8 atoms): 2 s on 4 vCPUs (Intel Xeon).", "Together these used 2.6 vCPU-hours."]}}